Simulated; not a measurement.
{"formula": "Ce2InBr8", "space_group": "C2/m", "property": "electric field gradients and quadrupole couplings", "method": {"name": "r²SCAN+U (U = 1 eV on Ce)", "program": "dft", "known_error": "In our tests on 74 crystals, none a known magnet or with a U, 83 quadrupole couplings lay typically 10% from the measured ones, but small ones can be far off, and in four salts with nearly degenerate d orbitals Fe's Mössbauer splittings were mostly 1.6 to 3 times too large."}, "notes": ["The gradients are for atoms at rest. Vzz is the tensor's principal value of largest size. A coupling is the size of eQVzz/h, for the isotope's tabulated quadrupole moment Q (Stone, IAEA, INDC(NDS)-0833, 2021). A site's number counts its element's sites in the structure's order.", "Spin–orbit coupling is left out, which can move the gradients at and beside Ce and In. In our tests it moved some heavy elements' by next to nothing, and Bi's in Bi₂Se₃ by over half.", "The gradients are those of the magnetic state, whose order, uneven filling of the orbitals or slight distortion can give a site a gradient or an asymmetry that the structure's symmetry forbids. Where it makes a site's atoms differ, the largest is given. An NQR line leaves out the hyperfine field of that order, which would split it.", "The remaining notes are on the crystal's structure and ground state.", "In our tests on UO₂, CeO₂ and CeF₃, the gap in r²SCAN+U was about 1 to 3 eV too narrow (against the measured gaps in Chen and Kaltsoyannis, J. Phys. Chem. C 126, 11426, 2022; Lukens et al., Chemical Science, 2023; and Itoh et al., Journal of Luminescence, 2009).", "r²SCAN+U can choose the wrong magnetic order, or give one to a crystal that really has none."], "caution": "Some of these results are doubtful; see the notes after them.", "structure": {"cell": {"a": 12.231, "b": 9.201, "c": 6.958, "beta": 105.36}, "sites": [["Ce", "4i", 0.3187, 0, 0.5481], ["In", "2a", 0, 0, 0], ["Br", "4i", 0.1297, 0, 0.7292], ["Br", "4i", 0.4369, 0, 0.2292], ["Br", "8j", 0.1604, 0.2024, 0.2536]], "relaxed_in": "r²SCAN+U (U = 1 eV on Ce)", "starting_structure": "a calculated one from the Alexandria database"}, "values": {"sites": {"Ce": {"Vzz_1e21_V_per_m2": null}, "In": {"Vzz_1e21_V_per_m2": -7.02, "asymmetry": 0.54, "isotope": "115In", "quadrupole_coupling_size_MHz": 131, "highest_NQR_line_MHz": 21.3}, "Br1": {"Vzz_1e21_V_per_m2": 29.0, "asymmetry": 0.04, "Vzz_axis": "towards a neighbouring In", "isotope": "79Br", "quadrupole_coupling_size_MHz": 216, "highest_NQR_line_MHz": 108}, "Br2": {"Vzz_1e21_V_per_m2": -8.64, "asymmetry": 0.8, "Vzz_axis": "along b", "isotope": "79Br", "quadrupole_coupling_size_MHz": 64.5, "highest_NQR_line_MHz": 35.5}, "Br3": {"Vzz_1e21_V_per_m2": -17.6, "asymmetry": 0.74, "Vzz_axis": "at 82° to its shortest bond (to In)", "isotope": "79Br", "quadrupole_coupling_size_MHz": 131, "highest_NQR_line_MHz": 71.5}}}, "ground_state": {"method": "r²SCAN+U", "program": "dft", "energy_above_hull_meV_per_atom": 105, "magnetic_order": "antiferromagnetic", "kind_of_order_is_decided_in_this_method": false}, "notes_on_the_results": {"notes": ["In 10²¹ V/m², Vzz comes out as −5.87 (asymmetry 0.40) at Ce. That isn't given as a value, since the f shell may be partly filled, and this calculation can't be relied on for which of its orbitals are filled.", "By Löwdin's projections, Br1's p orbital along the axis of Vzz holds 1.60 electrons, and the two across it 1.89 each on average; Br2's p orbital along the axis of Vzz holds 1.87 electrons, and the two across it 1.77 each on average; Br3's p orbital along the axis of Vzz holds 1.89 electrons, and the two across it 1.73 each on average. These counts move charge from anions to cations, so they compare only between sites with like neighbours, and to about 0.03 electron. In our tests such counts followed large changes of a gradient, but not always those of about 10%.", "Where the asymmetry is near 1, Vzz's sign and axis say little.", "The remaining notes are on the crystal's structure and ground state.", "The crystal's relaxation moved far from the starting structure.", "The magnetic order is undecided, since the states that were compared may fill their orbitals differently.", "The electrons with a U may settle in several states, and this is the lowest that a search found in this cell."]}, "run_times": {"this_property": ["r²SCAN+U single point with electric field gradients (22 atoms, 120 k-points, spin-polarised): 1.9 min on 16 vCPUs (Intel Xeon).", "r²SCAN+U single point (22 atoms, 120 k-points, spin-polarised): 2.1 min on 16 vCPUs (Intel Xeon).", "Together these used 66 vCPU-minutes."]}}